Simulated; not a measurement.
{"formula": "Cs3Pb2CdCl9", "space_group": "P-3m1", "property": "effective masses", "method": {"name": "r²SCAN+rVV10 without spin–orbit coupling or phonons, as the bare bands' conductivity masses, averaged over each edge's carriers at 300 K", "program": "The DFT code and BoltzTraP2 26.3.1", "known_error": "Without spin–orbit coupling, masses in compounds of Tl, Pb, Bi, Po or At can be far off, and in our tests on two lead chalcogenides were about four times the measured ones or more."}, "notes": ["A carrier's mass is the harmonic mean over directions.", "The distance to the next band is the least at one k-point, among the states within 0.1 eV of the edge.", "Spin–orbit coupling on its heavy atoms can change the masses markedly.", "Coordinates of k are in the reciprocal axes of the conventional cell.", "The remaining notes are on the crystal's structure and ground state.", "Without spin–orbit coupling, the gap in r²SCAN+rVV10 of a halide of Tl or Pb is typically about 10% too narrow.", "With spin–orbit coupling a gap in r²SCAN+rVV10 is usually too narrow, so it needn't be nearer the real one than the gap without."], "caution": "Some of these results are doubtful; see the notes after them.", "values": {"electron_mass_mₑ": 0.37, "electron_density_of_states_mass_mₑ": 0.4, "effective_density_of_conduction_states_at_300_K_per_cm3": 6.4e+18, "conduction_bottom_at": "Γ", "distance_to_the_next_conduction_band_eV": 0.95, "hole_mass_mₑ": 0.72, "hole_masses_by_direction_mₑ": {"in the ab plane": 0.86, "along c": 0.54}, "hole_density_of_states_mass_mₑ": 2.8, "effective_density_of_valence_states_at_300_K_per_cm3": 1.2e+20, "valence_top_at": "near k = (0.3, 0, 0.1)", "distance_to_the_next_valence_band_eV": 0.99}, "structure": {"cell": {"a": 7.755, "c": 9.497}, "sites": [["Cs", "1a", 0, 0, 0], ["Cs", "2d", "1/3", "2/3", 0.3371], ["Pb", "2d", "1/3", "2/3", 0.8227], ["Cd", "1b", 0, 0, 0.5], ["Cl", "3e", 0.5, 0, 0], ["Cl", "6i", 0.1582, 0.8418, 0.6581]], "relaxed_in": "r²SCAN+rVV10", "starting_structure": "a calculated one from the Alexandria database"}, "ground_state": {"method": "r²SCAN+rVV10", "program": "dft", "energy_above_hull_meV_per_atom": 17, "magnetic_order": "none"}, "notes_on_the_results": {"notes": ["With spin–orbit coupling the conduction bottom is at A, so the electrons' masses may differ from these."]}, "run_times": {"this_property": ["r²SCAN+rVV10 single point with band energies, 5 runs (15 atoms, 18 k-points): from 11 s (bands at 20 k-points) to 42 s (bands at 140 k-points) on 16 vCPUs, summing to 1.8 min.", "r²SCAN+rVV10 single point with band energies (15 atoms, 18 k-points, bands at 1 k-point): 13 s on 4 vCPUs (Intel Xeon).", "BoltzTraP2, band interpolation and Boltzmann transport (15 atoms, 3 bands, 355 irreducible k-points): 3 s on 4 vCPUs (AMD EPYC).", "Together these used 30 vCPU-minutes."]}}